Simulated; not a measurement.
{"formula": "NaNd(SO4)2·H2O", "space_group": "P3_121", "property": "elastic stiffness", "method": {"name": "r²SCAN, from the stresses under small strains with the atoms relaxed, at 0 K", "program": "our DFT code", "known_error": "In our tests of r²SCAN on semiconductors and insulators without moments, the bulk modulus was typically 6% from the measured one (167 crystals), and the shear modulus 4%, mostly too high (57)."}, "notes": ["The remaining notes are on the crystal's structure and ground state.", "Nd is calculated as trivalent, with its 4f electrons held in the core, so their moment and levels are left out. Its PAW file is pslibrary's, regenerated with an added f projector that was set by agreement with VASP.", "The gap in r²SCAN is usually too narrow, but the 4f levels that are left out, above all Pr's and Tb's, can really lie inside a wide gap, and make the real one narrower still."], "caution": "Some of these results are doubtful; see the notes after them.", "values": {"bulk_modulus_GPa": null, "shear_modulus_GPa": null, "young_modulus_GPa": null, "poisson_ratio": null, "elastically_stable": null, "elastic_constants_GPa": null, "density_g_per_cm3": 3.46}, "structure": {"cell": {"a": 6.985, "c": 12.846}, "sites": [["Na", "3a", 0.4738, 0, "1/3"], ["Nd", "3b", 0.4356, 0, "5/6"], ["H", "6c", 0.0532, 0.9516, 0.5361], ["S", "6c", 0.0125, 0.4553, 0.4107], ["O", "3b", 0.081, 0, "5/6"], ["O", "6c", 0.1209, 0.6195, 0.8476], ["O", "6c", 0.1304, 0.391, 0.989], ["O", "6c", 0.1336, 0.6429, 0.338], ["O", "6c", 0.1653, 0.4093, 0.4708]], "relaxed_in": "r²SCAN", "starting_structure": "a measured one from the Crystallography Open Database"}, "ground_state": {"method": "r²SCAN", "program": "our DFT code", "energy_above_hull_meV_per_atom": 0, "magnetic_order_without_4f_moments": "none"}, "notes_on_the_results": {"notes": ["A strain of about 1% moves atoms by up to 0.47 Å, too far for the stresses to be taken as linear in it, so there are no reliable elastic constants. The crystal is very soft along that motion, or unstable. Atoms of the site H move furthest, one of them roughly along [011], under the strain ε₃ = +1%, ε₄ = +0.8%, ε₅ = −1.3% (x along a and y in the plane of a and b).", "A linear fit to the stresses all the same gives, in GPa, C₁₁ = 105, C₁₂ = 33.4, C₁₃ = 35.4, C₃₃ = 103, C₄₄ = 7.4, C₁₄ = 4.1 (atoms relaxed under strains of about 1%, x along a and y in the plane of a and b). Hill's mean of those gives a bulk modulus of 57.9 GPa and a shear modulus of 18.7 GPa. These numbers may be far off, and don't count as results."]}, "run_times": {"this_property": ["Our DFT code, r²SCAN relaxation in a fixed cell for the elastic constants, 4 runs (45 atoms, 75 k-points): from 2.5 min to 3.6 min (both of those: 10 steps) on 16 vCPUs (AMD EPYC), summing to 12 min."]}}